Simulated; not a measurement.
{"formula": "ZnBeS2", "space_group": "Pna2_1", "property": "orbital make-up of the electronic states", "method": {"name": "r²SCAN, with Löwdin's projections of the states", "program": "our DFT code", "known_error": "In our tests on 61 crystals, our DFT code and VASP agreed within 0.05 eV on a centre and 1 point on a share nine times in ten, but another choice of orbitals often changes a share by 10 to 60% of itself, and typically moves a centre by 0.1 eV, or by 0.3 for an early metal's d and 0.7 for a metal's p."}, "notes": ["Our DFT code projects the states on free atoms' orbitals, made orthogonal by Löwdin's method, and our own script averages over energy, so counts and shares are approximate.", "A shell's centre is the mean energy of the middle 80% of its filled states, over all its element's atoms, and its marks are the means around their 10% and 90% points. Its count includes its share of the bonds, so a formally empty shell has one too.", "In our tests against measurement (in arXiv:1505.05245 and arXiv:2007.11150), r²SCAN put the d states of Zn and Cd 1.6 to 3.2 eV too high.", "Energies are from the valence-band top, and states are counted down to −17 eV. A shell may have gaps between its marks, so its centre is a mean and needn't be a level. Weight in a distant band can pull a mark far out, and the centre too.", "The shares of the highest filled and the lowest empty state are means over any states that are degenerate with them. Those within 0.3 eV can differ, since a flatter band nearby can outweigh that state.", "The remaining notes are on the crystal's structure and ground state.", "The gap in r²SCAN is typically 20 to 30% too narrow, by our tests."], "caution": "Some of these results are doubtful; see the notes after them.", "values": {"filled_shells": {"Zn 3d": {"electrons_per_atom": 10.0, "centre_eV": -6.08, "lower_mark_eV": -6.3, "upper_mark_eV": -5.1}, "S 3p": {"electrons_per_atom": 4.9, "centre_eV": -2.65, "lower_mark_eV": -5.4, "upper_mark_eV": -0.8}}, "shares_within_0.3_eV_of_the_valence_band_top_percent": {"S 3p": 91, "Zn 3d": 5, "the rest": 4}, "shares_within_0.3_eV_of_the_conduction_band_bottom_percent": {"S 3p": 8, "the rest": 91}, "shares_of_the_highest_filled_state_percent": {"S 3p": 92, "Zn 3d": 5, "the rest": 3}, "shares_of_the_lowest_empty_state_percent": {"S 3p": 5, "the rest": 95}}, "structure": {"cell": {"a": 6.238, "b": 7.251, "c": 5.95}, "sites": [["Zn", "4a", 0.0877, 0.1239, 0], ["Be", "4a", 0.077, 0.6255, 0.0015], ["S", "4a", 0.0669, 0.6096, 0.6447], ["S", "4a", 0.0988, 0.1404, 0.6093]], "relaxed_in": "r²SCAN", "starting_structure": "a calculated one from the Alexandria database"}, "ground_state": {"method": "r²SCAN", "program": "our DFT code", "energy_above_hull_meV_per_atom": 14, "magnetic_order": "none"}, "notes_on_the_results": {"notes": ["The rest of the states lies in shells that aren't named, such as most elements' outer s, or in no orbital, as between the atoms. At the conduction-band bottom it is so large that the named shells are a poor description. Most metals' empty p shells aren't projected on, so their neighbours' counts and shares take in part of that weight."]}, "run_times": {"this_property": ["Our DFT code, r²SCAN single point with density of states (16 atoms, 80 k-points, 720-point k-mesh for the density of states): 24 s on 16 vCPUs (AMD EPYC)."]}}